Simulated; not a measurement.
{"formula": "Ba2Zn7In", "space_group": "P-4m2", "property": "orbital make-up of the electronic states", "method": {"name": "r²SCAN, with Löwdin's projections of the states", "program": "our DFT code", "known_error": "In our tests on 61 crystals, our DFT code and VASP agreed within 0.05 eV on a centre and 1 point on a share nine times in ten, but another choice of orbitals often changes a share by 10 to 60% of itself, and typically moves a centre by 0.1 eV, or by 0.3 for an early metal's d and 0.7 for a metal's p."}, "notes": ["Our DFT code projects the states on free atoms' orbitals, made orthogonal by Löwdin's method, and our own script averages over energy, so counts and shares are approximate.", "A shell's centre is the mean energy of the middle 80% of its filled states, over all its element's atoms, and its marks are the means around their 10% and 90% points. Its count includes its share of the bonds, so a formally empty shell has one too.", "In our tests against measurement (in arXiv:1505.05245 and arXiv:2007.11150), r²SCAN put the d states of Zn and Cd 1.6 to 3.2 eV too high.", "Energies are from the Fermi level, and states are counted down to −17 eV. A shell may have gaps between its marks, so its centre is a mean and needn't be a level. Weight in a distant band can pull a mark far out, and the centre too.", "Densities of states are of both spins, and are converged to about 5%, except beside narrow peaks and in dips. Those at the Fermi level are averaged over about 0.1 eV, so beside a steep edge they take in its tail.", "The empty d shell of Ba is projected on for the shares, and not for the counts.", "The d shell of Ba is wide enough to take in part of the neighbours' states, so its weight at the Fermi level can be too high.", "These states are calculated without spin–orbit coupling, which would split Ba 5p and In 5p."], "caution": "Some of these results are doubtful; see the notes after them.", "values": {"filled_shells": {"Ba 5p": {"electrons_per_atom": 6.0, "centre_eV": -13.55, "lower_mark_eV": -13.7, "upper_mark_eV": -13.3}, "Zn 3d": {"electrons_per_atom": 10.0, "centre_eV": -7.31, "lower_mark_eV": -7.7, "upper_mark_eV": -6.9}, "In 5s": {"electrons_per_atom": 1.7, "centre_eV": -5.38, "lower_mark_eV": -8.0, "upper_mark_eV": -2.1}, "In 5p": {"electrons_per_atom": 3.3, "centre_eV": -2.28, "lower_mark_eV": -6.4, "upper_mark_eV": -0.4}}, "states_at_the_fermi_level_per_eV_per_atom": 0.7, "mean_states_per_eV_per_atom_in_ranges_from_the_fermi_level": {"−1.5 to 0 eV": 0.46, "−0.3 to 0 eV": 0.59, "0 to 0.3 eV": 0.59, "0 to 1.5 eV": 0.4}, "shares_at_the_fermi_level_percent": {"Ba 5d": 38, "In 5p": 11, "Zn 3d": 1, "In 5s": 1, "the rest": 49}, "states_at_the_fermi_level_per_eV_per_atom_of_its_element": {"Ba 5d": 1.33, "Zn 3d": 0.008, "In 5s": 0.056, "In 5p": 0.79}}, "structure": {"cell": {"a": 4.524, "c": 11.132}, "sites": [["Ba", "2g", 0, 0.5, 0.2412], ["Zn", "1a", 0, 0, 0], ["Zn", "1b", 0.5, 0.5, 0], ["Zn", "1c", 0.5, 0.5, 0.5], ["Zn", "2g", 0, 0.5, 0.6378], ["Zn", "2g", 0, 0.5, 0.884], ["In", "1d", 0, 0, 0.5]], "relaxed_in": "r²SCAN", "starting_structure": "a calculated one from the Alexandria database"}, "ground_state": {"method": "r²SCAN", "program": "our DFT code", "energy_above_hull_meV_per_atom": 83, "magnetic_order": "none"}, "notes_on_the_results": {"notes": ["Within 1.5 eV of the Fermi level the density of states, per eV and atom and averaged over about 0.1 eV, is highest (0.70) at the Fermi level. It stays above half of that from −0.97 to +0.78 eV. Within 1.5 eV of the Fermi level it is lowest (0.25) at +1.35 eV.", "The rest of the states lies in shells that aren't named, such as most elements' outer s, or in no orbital, as between the atoms. At the Fermi level it is so large that the named shells are a poor description. Most metals' empty p shells aren't projected on, so their neighbours' counts and shares take in part of that weight."]}, "run_times": {"this_property": ["Our DFT code, r²SCAN single point with density of states, 2 runs (10 atoms, 256 k-points, 1,350-point k-mesh for the density of states): 36 to 39 s each on 16 vCPUs (AMD EPYC).", "Of these, the runs added for the analysis of the shells (methods run: r²SCAN) used 9.6 vCPU-minutes.", "Of these, the runs added for the analysis of the Fermi level (methods run: r²SCAN) used 10 vCPU-minutes.", "A calculation may also rest on runs that weren't added for it."]}}